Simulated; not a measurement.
{"formula": "La2IrSi3", "space_group": "Fmmm", "property": "optical response and colour of a metal", "method": {"name": "r²SCAN", "program": "dft", "known_error": "In our tests on 21 metals, its reflectance near 633 nm missed the measured one by 4 percentage points in the median, but by 19 to 28 in copper, TiN and AuAl₂, and in an earlier test by 38 in VN."}, "notes": ["The spectrum is that of independent particles, without local fields or spin–orbit coupling. The free electrons' damping isn't calculated, but taken as 0.1 eV. The transitions between bands are smeared by 0.1 eV, and their lifetimes, which would smooth peaks and dips, are left out.", "A reflectance is a flat surface's at normal incidence, and the colour is that of its mirror reflection in daylight. They and ε are means over polarisations. The film is free-standing and has that mean ε, and the sunlight is AM1.5G. The sphere is far smaller than the wavelength, and a value for a range is a mean over photon energy.", "r²SCAN misplaces the f levels of La, so the transitions from or to them are unreliable.", "The lowest plasmon is taken as the first energy at which ε₁ rises through zero with an ε₂ under 2, or under 5 if that zero is sharp. The strongest peak of energy loss can lie far higher. Over 8 eV ε₁ often grazes zero, so the plasmon can be many eV wide, and another zero could have counted. Its energy hasn't been tested against measurement."], "values": {"unscreened_plasma_energy_of_free_electrons_eV": 1.95, "least_unscreened_plasma_energy_over_polarisations_eV": 1.75, "polarisation_of_plasmon_and_onset": "along b", "lowest_plasmon_eV": 14.27, "interband_onset_eV": null, "reflectance_percent": {"450 nm": 46, "550 nm": 48, "633 nm": 48, "650 nm": 47}, "permittivity_at_633_nm": {"ε1": 8.5, "ε2": 18}, "interband_ε2": {"0.5 eV": 46, "0.75 eV": 31, "1 eV": 19, "1.25 eV": 17, "1.5 eV": 16, "2 eV": 18, "3 eV": 15, "5 eV": 11}, "colour_CIELAB": {"L*": 75, "a*": -1, "b*": 2, "C*": 2}, "sunlight_absorbed_by_an_opaque_piece_percent": 52, "daylight_through_a_10_nm_film_percent": 25, "width_of_hyperbolic_range_eV": 0.0, "absorption_of_a_small_sphere_in_water_um2_per_um3": {"400 to 700 nm": 12, "700 to 1350 nm": 5.9}, "mean_interband_ε2_from_800_to_2500_nm": 24}, "structure": {"cell": {"a": 8.306, "b": 8.791, "c": 14.34}, "sites": [["La", "8f", 0.25, 0.25, 0.25], ["La", "8h", 0, 0.2469, 0], ["Ir", "8i", 0, 0, 0.1661], ["Si", "8i", 0, 0, 0.3324], ["Si", "16n", 0.25, 0, 0.416]], "relaxed_in": "r²SCAN", "starting_structure": "a calculated one from the Alexandria database"}, "ground_state": {"method": "r²SCAN", "program": "dft", "energy_above_hull_meV_per_atom": 8, "magnetic_order": "none"}, "notes_on_the_results": {"notes": ["The free electrons' plasma energy is 1.95 eV (1.9 along a, 2.2 along b and 1.8 along c). The plasmon is given for light polarised along b, where the crystal conducts best. That polarisation's ε₁ first rises through zero at 1.10 eV, but with an ε₂ of 7.3 that is too damped to count as a plasmon. The lowest zero that is sharp, or has little loss, is the plasmon at 14.27 eV.", "For light polarised along b, the ε₂ of the transitions between bands is already over 1 at 0.3 eV, the lowest energy that is looked at, so no onset is given. A clear window, in which it stays under 1 just above the plasmon, is looked for only where the plasmon lies under 5 eV.", "At 633 nm, by axis, ε is 3.8 + 23i along a, 13 + 9.0i along b and 9.0 + 23i along c. Depending on the polarisation, it reflects 54% along a, 38% along b and 52% along c, a contrast of 16 points.", "Between 0.5 and 5 eV, a small sphere of it in water absorbs with its most prominent peak at 1.07 eV, where its cross-section for each volume is 7.0 μm² per μm³ and ε is −1.1 + 7.7i for the polarisation that absorbs most. By 5 eV that cross-section has risen further, to 42. The sphere's plasmon needs ε₁ near −3.5 and a small ε₂.", "From 4.84 eV to 5.96 eV, ε₁ is negative for one polarisation and positive for another, and that is the widest of several such stretches. But to count as hyperbolic it has to be larger in size than ε₂ in both, and no such range is 0.05 eV wide. Within that stretch it comes nearest at 5.06 eV, where ε is −1.3 + 12i along a, 1.7 + 11i along b and −1.6 + 11i along c.", "The remaining notes are on the crystal's structure and ground state.", "The crystal lies 8 meV per atom above another structure of this formula, one built by analogy with a form of La₂RhSi₃, in space group P6/mmm."]}, "run_times": {"this_property": ["r²SCAN single point with independent-particle optics (12 atoms, 243 k-points, 185 bands, k·p interpolation between the k-points): 2.5 min on 4 vCPUs (AMD EPYC)."]}}